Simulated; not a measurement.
{"formula": "KCaCoH6", "space_group": "F-43m", "property": "spin–orbit splittings at the band edges", "method": {"name": "r²SCAN with spin–orbit coupling", "program": "dft", "known_error": "In our tests on 11 semiconductors with no atom heavier than tellurium, r²SCAN's split-off energies were typically 5% under the measured ones (in Carrier and Wei, arXiv:cond-mat/0403409), while its gaps are usually too narrow, and its spin splittings have had only one test against measurement (Sakano et al., arXiv:1205.3005)."}, "notes": ["The bands, and so the gap, were made self-consistent with spin–orbit coupling, with no atom moved.", "The remaining notes are on the crystal's structure and ground state.", "The gap in r²SCAN is typically 20 to 30% too narrow, by our tests."], "values": {"r²SCAN_gap_without_the_coupling_eV": 2.42, "r²SCAN_gap_with_the_coupling_eV": 2.37, "valence_top_at": "W", "conduction_bottom_at": "X", "valence_split_off_energy_eV": 0.1, "valence_spin_splitting_meV": 22, "conduction_spin_splitting_meV": 0, "conduction_spin_splitting_coefficient_α_eV_Å": "under 0.05"}, "structure": {"cell": {"a": 7.309}, "sites": [["K", "4a", 0, 0, 0], ["Ca", "4b", 0.5, 0.5, 0.5], ["Co", "4c", 0.25, 0.25, 0.25], ["H", "24g", 0.039, 0.25, 0.25]], "relaxed_in": "r²SCAN", "starting_structure": "a calculated one, made by putting other elements into a structure from the Materials Project or the Crystallography Open Database and relaxing it with the learned potential PET-OMat"}, "ground_state": {"method": "r²SCAN", "program": "dft", "energy_above_hull_meV_per_atom": 0, "magnetic_order": "none"}, "notes_on_the_results": {"notes": ["Without the coupling, the valence edge at W has three levels within 87 meV. With it, the second pair of levels there lies 100 meV lower than the first, and the third 132 meV lower. That fits one threefold level which the crystal field has split, with a split-off energy of 102 meV, though the levels' orbitals weren't examined. The coupling has the reverse of its sign in p orbitals, so papers often give this energy a minus sign.", "Without the coupling, the conduction edge isn't a threefold level that lies clear of the other bands, so it gets no split-off energy.", "Spins at the valence edge: the band's two branches lie 22 meV apart. The edge is a valley away from the k-points at which time reversal makes them meet, so it has no linear coefficient.", "Spins at the conduction edge: the band's two branches lie within 1 meV of each other. Near X they have no splitting that is linear in k, or one with a coefficient under 0.05 eV Å. The fit gives about 0.014, which is too small to be resolved here."]}, "run_times": {"this_property": ["r²SCAN+SOC single point with band energies (9 atoms, 5×5×5 k-mesh, with a search for the band edges over many further k-points): 5 s on 16 vCPUs (AMD EPYC)."]}}